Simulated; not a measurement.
{"formula": "LuMnO3", "space_group": "P6_3cm", "property": "a calculation that gave no result", "of": "the elastic constants, and the bulk, shear and Young's moduli", "method": {"name": "small strains, starting from the crystal as relaxed in LAK", "program": "VASP 6.6.1", "in_general": "The cell is strained slightly along each independent direction, its atoms are relaxed, and the elastic constants are read from the stresses, in the ground state's own method and magnetic order. The moduli are Hill's means for a dense polycrystal at 0 K. They say how a perfect crystal gives at first, and nothing of when it yields or breaks. Our DFT code, VASP or ABINIT gives the forces and stresses, and our own scripts fit the constants to them. Outside our DFT code they also relax the atoms, and they correct VASP's stress for its cutoff."}, "notes": ["Its times may leave out other runs that it had begun."], "structure": {"cell": {"a": 6.091, "c": 11.49}, "sites": [["Lu", "2a", 0, 0, 0], ["Lu", "4b", "1/3", "2/3", 0.0448], ["Mn", "6c", 0.3337, 0, 0.2756], ["O", "2a", 0, 0, 0.301], ["O", "4b", "1/3", "2/3", 0.254], ["O", "6c", 0.3049, 0, 0.1115], ["O", "6c", 0.3615, 0, 0.4393]], "relaxed_in": "LAK", "starting_structure": "a measured one from the Crystallography Open Database"}, "notes_on_the_results": {"notes": ["It was stopped before it finished."]}, "run_times": {"this_calculation": ["VASP, LAK single point, 2 runs (30 atoms, spin-polarised): 16 min (75 k-points, light settings) and 34 min (108 k-points) on 16 vCPUs (Intel Xeon).", "VASP, LAK single point, unfinished (60 atoms, 54 k-points, spin-polarised): 10 h on 32 vCPUs (AMD EPYC).", "The learned potential PET-OMat, finite-difference Hessian to precondition DFT's relaxation, 7 runs (30 atoms): 20 to 26 s each on 4 vCPUs (AMD EPYC), summing to 2.8 min.", "VASP, LAK relaxation in a fixed cell, 6 runs (30 atoms, 75 k-points, spin-polarised): from 59 min (6 steps) to 96 min (5 steps) on 32 vCPUs, summing to 8.2 h.", "Together these used 596 vCPU-hours."]}}